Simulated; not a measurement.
{"material": "amorphous SiO₂/largely crystalline HfO₂ with an oxide layer of 75% Hg and 25% Ta", "family": "dipole layers between amorphous silica and largely crystalline hafnia", "design": {"dopant": "Hg", "codopant": "Ta", "share": 25}, "added_cations_1e14_per_cm2": {"Hg": 5.44, "Ta": 1.81}, "method": "Learned potentials made this structure. NEP89 quenched the two films, and PET-MAD relaxed them, and then, with every mass set to 25 u, melted the middle of the stack at 5000 K, held it at 3200 K for 4.5 ps, cooled it to 1400 K in 9 ps and then to 100 K, and relaxed it. r²SCAN at 500 eV (PAW, Γ point, dipole correction) then relaxed it for up to 12 steps, towards 0.12 eV/Å. Atoms tagged 0 stayed where the potentials put them, and those tagged 2 moved as one body. The undoped stacks' and crystalline oxides' values were calculated beforehand in the DFT code, with the same PAW files. A threshold shift is the vacuum step of a blank, which is the same stack with a layer of HfO₂, less this stack's.", "check_against_measurements": "This method missed its check: for six elements, differences between mean shifts were 0.32 V off, where 0.25 was allowed and predicting no change gives 0.44. That supports a large change's direction, and not its size. The other quantities are unchecked. No measured shift was compared for Hg.", "limits": "There is no silicon channel, gate metal or fixed charge, and the layer was put at the interface by hand. The potentials have no explicit long-range electrostatics. PET-MAD's energies favour large dipoles more than r²SCAN's do, so it probably exaggerates differences between layers. The slab's free faces can set its gap. The melt's height is fixed by an assumed volume for each oxide, which the added thickness mostly repeats.", "note": "This is one small glass. Its step scatters from glass to glass by 0.6 to 1.2 V, depending on the layer, so only the mean of many is a prediction. A state's shares are as the DFT code divides it among the atoms, and another division would give other shares.", "zero_of_the_shifts": "The blank only adds HfO₂ to HfO₂, which should shift nothing, yet its vacuum step lies 0.26 ± 0.05 V from that of the stack with no layer, for an unknown cause. So the zero of these shifts is unsure by about that much, and those from the blank were mostly more negative than the measured ones.", "r2SCAN": {"vacuum_step_hafnia_less_silica_eV": -1.466, "slab_gap_eV": 1.795, "highest_filled_state_shares": {"O": 0.87, "Si": 0.01, "Hf": 0.0, "Hg": 0.12, "Ta": 0.0}, "lowest_empty_state_shares": {"O": 0.48, "Si": 0.01, "Hf": 0.02, "Hg": 0.46, "Ta": 0.04}, "threshold_shift_V": -0.151, "largest_force_left_eV_per_angstrom": 0.87, "dopants": {"Hg": {"effective_coordination_number": 2.39, "oxygen_bond_angstrom": 2.092, "share_of_its_oxygens_on_Si": 0.31, "share_of_its_oxygens_on_Hf": 0.54}, "Ta": {"effective_coordination_number": 5.36, "oxygen_bond_angstrom": 1.96, "share_of_its_oxygens_on_Si": 0.27, "share_of_its_oxygens_on_Hf": 0.64}}, "Si_O_Si_bridges": 44, "oxygens_on_one_Si": 8, "O_O_bonds": 0}, "structure_from_the_learned_potentials": {"cell_angstrom": [10.5, 10.5, 29.0], "elements": "O O O O Si O Si O O O O O Si O O Si Si Si O Si Si O O O Si O Si O O Si O O O Si O O O O O Si Si O O Si O O O O O Si Si O O O O O O Si Si O Si O O O Si Si O O Si O O Si O O Hf Hf O O O O O O O O O Hf Hf O Hf O Hf Hf Hf Hf O O Hf O Hf O O O O O O O O Hf Hf O Hf Hf Hf O O O Hf O O O O O O Hf O Hf O O O O O O Hf Hf O O O Hf O O O O Hf Hf O O Hg Hg Hg O Ta O O O O O Ta O O Hg Hg Hg O", "tags": "1011000011011110101110010000111011011111000100010111010000001110010100101121121211222112121112222122121112122222112222212112111112122121111222121111111111111111111", "positions_angstrom": [[4.194, 8.062, 9.987], [8.443, 6.073, 7.649], [6.471, 4.768, 11.998], [5.043, 9.77, 11.743], [9.724, 2.888, 8.13], [2.887, 0.908, 7.834], [4.263, 3.494, 6.802], [10.034, 6.24, 5.639], [0.686, 9.402, 9.96], [0.388, 1.224, 11.567], [4.219, 4.968, 6.135], [8.771, 8.822, 16.101], [3.268, 1.897, 9.103], [7.705, 5.471, 9.927], [2.297, 6.037, 10.318], [7.697, 0.242, 5.66], [0.475, 2.465, 10.546], [8.454, 5.959, 6.015], [3.96, 1.495, 12.85], [0.814, 5.634, 10.936], [6.388, 5.834, 10.798], [3.634, 6.554, 7.997], [2.22, 6.694, 5.833], [9.678, 2.097, 9.554], [1.938, 1.7, 6.748], [7.77, 4.581, 5.425], [6.352, 8.117, 5.919], [4.83, 7.526, 5.775], [7.649, 2.529, 13.152], [3.902, 0.445, 11.645], [7.518, 2.152, 15.773], [3.028, 2.708, 6.046], [8.903, 8.789, 8.793], [9.067, 5.642, 9.084], [8.655, 2.882, 6.942], [6.359, 0.367, 14.115], [6.4, 7.429, 11.203], [4.957, 5.581, 10.058], [1.936, 2.356, 9.866], [7.595, 1.37, 14.357], [7.491, 9.409, 8.303], [9.236, 10.458, 5.216], [0.541, 7.594, 7.734], [0.865, 10.146, 11.447], [6.641, 9.567, 5.187], [3.904, 3.24, 8.394], [10.012, 4.357, 8.765], [6.536, 9.586, 9.616], [6.643, 8.289, 7.502], [3.709, 6.546, 9.619], [7.339, 4.122, 13.222], [2.473, 10.164, 11.642], [7.672, 0.173, 7.294], [0.012, 9.39, 12.555], [0.144, 10.117, 7.501], [0.609, 8.67, 5.332], [5.844, 3.1, 6.631], [0.024, 8.908, 8.582], [0.727, 7.261, 6.133], [7.322, 1.73, 5.107], [9.89, 6.054, 13.595], [10.167, 6.405, 10.012], [0.524, 4.005, 11.115], [1.306, 0.767, 5.576], [0.179, 10.134, 5.871], [5.558, 8.727, 10.624], [0.671, 2.4, 7.549], [9.108, 7.471, 13.768], [3.73, 6.478, 6.4], [7.495, 7.1, 5.373], [4.195, 1.156, 10.176], [7.357, 3.101, 6.014], [4.856, 7.285, 18.423], [0.318, 1.914, 19.867], [7.452, 7.138, 23.464], [3.924, 9.167, 18.483], [2.317, 8.719, 19.68], [8.6, 1.888, 23.892], [5.321, 0.118, 18.223], [8.926, 3.64, 22.079], [5.179, 1.855, 20.273], [2.827, 0.561, 18.787], [3.349, 5.384, 23.89], [0.952, 3.635, 21.887], [0.913, 8.888, 23.845], [1.041, 7.095, 19.701], [4.285, 1.974, 18.273], [8.601, 8.886, 23.893], [7.02, 3.431, 19.976], [6.2, 3.64, 21.88], [8.927, 8.881, 18.215], [1.163, 10.446, 19.75], [1.153, 3.914, 19.642], [7.452, 3.638, 23.466], [3.355, 8.892, 23.889], [6.159, 8.89, 23.834], [4.791, 8.89, 22.359], [2.382, 6.694, 17.922], [10.043, 8.889, 22.37], [3.354, 1.889, 23.888], [10.318, 8.844, 20.267], [3.671, 3.638, 22.072], [0.38, 4.595, 18.018], [2.344, 5.546, 20.085], [7.893, 1.658, 20.27], [3.676, 7.139, 22.079], [3.321, 5.345, 13.632], [4.791, 1.89, 22.359], [7.455, 0.137, 23.466], [0.91, 1.89, 23.847], [10.043, 1.889, 22.371], [2.205, 3.637, 23.469], [6.608, 0.153, 19.798], [7.841, 4.892, 16.742], [8.924, 7.141, 22.074], [6.155, 5.389, 23.836], [2.205, 7.138, 23.47], [6.202, 7.137, 21.878], [0.954, 7.141, 21.886], [7.627, 7.239, 18.027], [3.675, 0.141, 22.072], [10.271, 5.439, 20.293], [10.207, 7.226, 18.182], [2.209, 0.138, 23.471], [4.708, 4.984, 17.053], [6.423, 7.177, 19.722], [8.766, 4.912, 13.27], [10.493, 10.319, 18.177], [7.578, 5.459, 19.864], [0.907, 5.393, 23.838], [6.316, 4.344, 14.444], [8.597, 5.391, 23.889], [4.788, 5.388, 22.361], [6.253, 3.637, 16.334], [6.159, 1.891, 23.833], [7.634, 8.869, 19.898], [7.947, 0.212, 18.124], [9.359, 1.649, 18.208], [4.615, 2.286, 16.377], [8.928, 0.138, 22.08], [0.953, 0.137, 21.89], [6.202, 0.138, 21.88], [8.947, 5.462, 18.276], [10.039, 5.392, 22.365], [10.314, 2.052, 16.59], [3.034, 3.575, 18.736], [6.863, 7.43, 15.789], [10.484, 3.816, 15.703], [3.708, 3.446, 13.244], [5.015, 5.406, 20.14], [9.7, 9.21, 14.378], [3.676, 9.166, 16.506], [8.729, 3.472, 18.813], [0.516, 6.193, 12.416], [0.17, 5.701, 14.972], [5.108, 8.984, 20.27], [3.824, 5.525, 18.583], [8.948, 0.453, 14.226], [6.082, 3.082, 18.315], [4.933, 10.194, 15.318], [4.829, 6.405, 14.542], [1.647, 7.648, 16.252], [0.874, 9.117, 15.095]]}, "structure_after_r2SCAN": {"cell_angstrom": [10.5, 10.5, 29.0], "elements": "O O O O Si O Si O O O O O Si O O Si Si Si O Si Si O O O Si O Si O O Si O O O Si O O O O O Si Si O O Si O O O O O Si Si O O O O O O Si Si O Si O O O Si Si O O Si O O Si O O Hf Hf O O O O O O O O O Hf Hf O Hf O Hf Hf Hf Hf O O Hf O Hf O O O O O O O O Hf Hf O Hf Hf Hf O O O Hf O O O O O O Hf O Hf O O O O O O Hf Hf O O O Hf O O O O Hf Hf O O Hg Hg Hg O Ta O O O O O Ta O O Hg Hg Hg O", "tags": "1011000011011110101110010000111011011111000100010111010000001110010100101121121211222112121112222122121112122222112222212112111112122121111222121111111111111111111", "positions_angstrom": [[4.24, 8.028, 10.015], [8.443, 6.073, 7.649], [6.552, 4.701, 12.014], [5.115, 9.772, 11.753], [9.724, 2.888, 8.13], [2.887, 0.908, 7.834], [4.263, 3.494, 6.802], [10.034, 6.24, 5.639], [0.698, 9.382, 9.965], [0.402, 1.187, 11.556], [4.219, 4.968, 6.135], [9.342, 8.79, 16.169], [3.301, 1.887, 9.093], [7.726, 5.481, 9.936], [2.352, 5.977, 10.246], [7.697, 0.242, 5.66], [0.5, 2.438, 10.534], [8.454, 5.959, 6.015], [4.116, 1.523, 12.832], [0.886, 5.601, 10.875], [6.419, 5.803, 10.827], [3.634, 6.554, 7.997], [2.22, 6.694, 5.833], [9.694, 2.094, 9.556], [1.938, 1.7, 6.748], [7.77, 4.581, 5.425], [6.352, 8.117, 5.919], [4.83, 7.526, 5.775], [7.993, 2.65, 13.176], [4.031, 0.495, 11.608], [7.958, 2.205, 15.738], [3.028, 2.708, 6.046], [8.906, 8.785, 8.793], [9.077, 5.643, 9.081], [8.655, 2.882, 6.942], [6.779, 0.465, 14.014], [6.424, 7.394, 11.257], [4.999, 5.547, 10.071], [1.973, 2.304, 9.888], [8.026, 1.44, 14.317], [7.491, 9.409, 8.303], [9.236, 10.458, 5.216], [0.541, 7.594, 7.734], [0.989, 10.155, 11.4], [6.641, 9.567, 5.187], [3.904, 3.24, 8.394], [10.012, 4.357, 8.765], [6.561, 9.559, 9.634], [6.643, 8.289, 7.502], [3.764, 6.519, 9.603], [7.572, 4.228, 13.193], [2.59, 10.248, 11.541], [7.672, 0.173, 7.294], [0.33, 9.344, 12.619], [0.144, 10.117, 7.501], [0.609, 8.67, 5.332], [5.844, 3.1, 6.631], [0.024, 8.908, 8.582], [0.727, 7.261, 6.133], [7.322, 1.73, 5.107], [10.15, 6.066, 13.517], [10.192, 6.382, 10.028], [0.57, 3.984, 11.104], [1.306, 0.767, 5.576], [0.179, 10.134, 5.871], [5.604, 8.694, 10.646], [0.671, 2.4, 7.549], [9.437, 7.523, 13.847], [3.73, 6.478, 6.4], [7.495, 7.1, 5.373], [4.306, 1.203, 10.143], [7.357, 3.101, 6.014], [5.549, 7.213, 18.541], [0.992, 1.913, 19.922], [8.176, 7.127, 23.519], [4.646, 9.102, 18.52], [3.027, 8.715, 19.716], [9.324, 1.877, 23.947], [5.971, 0.104, 18.233], [9.65, 3.628, 22.134], [5.869, 1.842, 20.278], [3.47, 0.5, 18.733], [4.073, 5.374, 23.944], [1.676, 3.624, 21.941], [1.637, 8.876, 23.9], [1.734, 7.119, 19.761], [4.9, 1.939, 18.332], [9.325, 8.875, 23.947], [7.592, 3.427, 19.989], [6.924, 3.629, 21.934], [9.586, 8.864, 18.321], [1.853, 10.431, 19.798], [1.842, 3.879, 19.698], [8.176, 3.627, 23.52], [4.079, 8.881, 23.943], [6.883, 8.878, 23.888], [5.515, 8.879, 22.414], [3.039, 6.718, 17.952], [10.767, 8.878, 22.425], [4.078, 1.878, 23.943], [11.024, 8.822, 20.303], [4.395, 3.627, 22.126], [1.006, 4.467, 18.079], [3.049, 5.565, 20.111], [8.541, 1.669, 20.247], [4.4, 7.128, 22.134], [3.693, 5.461, 13.4], [5.515, 1.879, 22.414], [8.179, 0.126, 23.52], [1.634, 1.879, 23.902], [10.767, 1.878, 22.426], [2.929, 3.626, 23.524], [7.275, 0.132, 19.839], [8.364, 4.914, 16.828], [9.648, 7.13, 22.129], [6.878, 5.378, 23.891], [2.929, 7.127, 23.525], [6.926, 7.126, 21.932], [1.678, 7.13, 21.94], [8.368, 7.168, 18.186], [4.398, 0.13, 22.127], [10.968, 5.429, 20.313], [10.91, 7.201, 18.219], [2.933, 0.127, 23.526], [5.168, 5.129, 16.925], [7.14, 7.139, 19.816], [8.931, 5.103, 13.061], [11.156, 10.3, 18.25], [8.281, 5.406, 20.011], [1.631, 5.382, 23.892], [6.748, 4.587, 14.538], [9.321, 5.38, 23.944], [5.512, 5.377, 22.416], [6.681, 3.628, 16.341], [6.883, 1.88, 23.887], [8.321, 8.865, 19.983], [8.604, 0.175, 18.169], [9.994, 1.626, 18.321], [5.166, 2.286, 16.43], [9.651, 0.127, 22.134], [1.677, 0.126, 21.945], [6.926, 0.126, 21.934], [9.646, 5.423, 18.454], [10.763, 5.38, 22.42], [10.796, 2.001, 16.621], [3.699, 3.572, 18.8], [8.258, 6.729, 15.731], [10.831, 3.723, 15.68], [3.953, 3.485, 13.191], [5.714, 5.348, 20.198], [10.172, 9.293, 14.438], [4.579, 8.74, 16.463], [9.217, 3.449, 18.702], [0.762, 6.212, 12.365], [0.311, 5.595, 14.915], [5.788, 8.985, 20.28], [4.479, 5.515, 18.687], [9.392, 0.523, 14.278], [6.509, 3.328, 18.351], [5.674, 9.938, 15.294], [4.674, 6.253, 15.077], [2.13, 7.812, 16.406], [1.377, 9.18, 15.12]]}, "run_times": ["melt and quench of 2 cells with the learned potential PET-MAD, 64 runs (163 atoms): 2,090 to 4,747 s each on 4 vCPUs (AMD EPYC, Intel Xeon).", "r²SCAN relaxation, 121 runs (163 atoms): 178 to 1,068 s each on 16 vCPUs (AMD EPYC, Intel Xeon).", "HSE06 single point, 3 runs (163 atoms): 569 to 988 s each on 16 vCPUs (AMD EPYC, Intel Xeon)."]}